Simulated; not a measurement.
{"formula": "NaLi2VBr6", "space_group": "R3", "property": "relaxed structure and formation energy", "method": {"name": "r²SCAN+U+rVV10 (U = 1 eV on V)", "program": "dft", "known_error": "On oxides and halides with a U in our tests, it missed measured formation enthalpies by 0.03 eV per atom and volumes by 2% on average. Its competing phases and elements may have used any of our builds. Put on one zero, their energies agreed within 0.13 meV per atom in nine of ten, but about one magnetic run in fifty ended in another state."}, "notes": ["A learned potential took the relaxation's first steps, and DFT finished it. No distortion of lower symmetry was looked for, except any that an order of spins or orbitals brings, so the crystal may be unstable against one.", "The hull is built from a list of measured and predicted phases of these elements, in the same method. Most of those were relaxed by a learned potential and then loosely by DFT, which in a few left the potential's cell as it was.", "The energies of the metals with a U, and of O₂, F₂ and Cl₂, each have a shift that is fitted to measured formation enthalpies.", "A label such as Li1 counts that element's sites, in the structure's order.", "The formation energy is relative to bcc Na, bcc Li, V's fitted energy and solid Br₂.", "Our list of phases has no other structure of this formula, so none was compared.", "In our tests on five chlorides and bromides, the gap in r²SCAN with a U was up to 1.5 eV too narrow.", "r²SCAN+U+rVV10 can choose the wrong magnetic order, or give one to a crystal that really has none."], "caution": "Some of these results are doubtful; see the notes after them.", "structure": {"cell": {"a": 6.751, "c": 18.594}, "sites": [["Na", "3a", 0, 0, 0], ["Li", "3a", 0, 0, 0.1872], ["Li", "3a", 0, 0, 0.6964], ["V", "3a", 0, 0, 0.5086], ["Br", "9b", 0.0171, 0.3461, 0.101], ["Br", "9b", 0.0418, 0.6868, 0.2586]], "relaxed_in": "r²SCAN+U+rVV10 (U = 1 eV on V)", "before_relaxation": {"source": "a calculated one from the Alexandria database", "space_group": "R3", "cell": {"a": 6.858, "c": 18.924}, "sites": [["Na", "3a", 0, 0, 0], ["Li", "3a", 0, 0, 0.1885], ["Li", "3a", 0, 0, 0.6983], ["V", "3a", 0, 0, 0.5116], ["Br", "9b", 0.0226, 0.3496, 0.104], ["Br", "9b", 0.0493, 0.6911, 0.2604]]}}, "values": {"formation_energy_eV_per_atom": -1.441, "energy_above_hull_meV_per_atom": 32, "band_gap_eV": 1.29, "gap_is_direct": false, "least_direct_gap_eV": 1.42, "density_g_per_cm3": 3.85, "volume_Å3_per_atom": 24.47, "magnetic_order": "ferromagnetic", "kind_of_order_is_decided_in_this_method": true, "net_moment_μB_per_formula_unit": 2.0, "dimensions_of_bonding": 3, "is_polar": true, "nearest_neighbours_Å": {"V–Br": 2.56, "Li–Br": 2.63, "Na–Br": 2.83}, "neighbours": {"Na": "6 Br (3 at 2.83 and 3 at 2.95 Å) [NaBr₆ octahedron, angles 84 to 98°]", "Li1": "6 Br (3 at 2.63 and 3 at 2.79 Å) [LiBr₆ octahedron, angles 81 to 97°]", "Li2": "6 Br (3 at 2.67 and 3 at 2.82 Å) [LiBr₆ octahedron, angles 78 to 98°]", "V": "6 Br at 2.56 Å [VBr₆ octahedron, angles 87 to 94°]", "Br1": "1 V at 2.56 Å, 2 Li at 2.67 and 2.79 Å and 1 Na at 2.95 Å", "Br2": "1 V at 2.56 Å, 2 Li at 2.63 and 2.82 Å and 1 Na at 2.83 Å"}, "shortest_distances_of_other_pairs_Å": {"Na–Li": 3.48, "Li–V": 3.49}, "lowest_mixture_of_other_formulas": [{"formula": "LiBr", "space_group": "Fm-3m", "share_of_atoms": 0.4, "formation_energy_eV_per_atom": -1.736, "structure_is_from": "the Materials Project"}, {"formula": "VBr3", "space_group": "P-1", "share_of_atoms": 0.4, "formation_energy_eV_per_atom": -1.048, "structure_is_by_analogy": true}, {"formula": "NaBr", "space_group": "Fm-3m", "share_of_atoms": 0.2, "formation_energy_eV_per_atom": -1.8, "structure_is_from": "the Materials Project"}], "energy_above_that_mixture_meV_per_atom": 32}, "notes_on_the_results": {"notes": ["Through its 6 Br, Na shares a face with 1 Li, edges with 3 Li, and corners with 3 Li and 6 V. Through its 6 Br, Li1 shares a face with 1 Na, edges with 3 V, and corners with 3 Na and 6 Li (Li–Br–Li 126 to 138°). Through its 6 Br, Li2 shares a face with 1 V, edges with 3 Na, and corners with 6 Li (Li–Br–Li 126 to 138°) and 3 V. Through its 6 Br, V shares a face with 1 Li, edges with 3 Li, and corners with 6 Na and 3 Li.", "Occupations of the d shells' natural orbitals, out of 1 for each spin, with U = 1 eV on V: V, majority 0.99 × 2, 0.31 × 2, 0.14 and minority 0.23 × 2, 0.08, 0.06 × 2.", "The electrons with a U may settle in several states, and this is the lowest that a search found in this cell.", "The band gap is indirect, from a point near k = (0.51, −0.5, 0.01) to Γ. Both edges of the gap belong to the majority spin. The least direct gap within one spin lies at a point near k = (0.44, 0, 0.11). Here k is in the reciprocal axes of the conventional cell."]}, "run_times": {"relaxation_and_ground_state": ["The learned potential PET-OMat, first guess at the structure, which DFT may not use (10 atoms): 7 s on 4 vCPUs (AMD EPYC).", "r²SCAN+U+rVV10 single point, 7 runs (10 atoms): from 9 s (50 k-points, light settings) to 22 s (50 k-points, spin-polarised) on 4 vCPUs (Intel Xeon), summing to 97 s.", "r²SCAN+U+rVV10 single point, 6 runs (spin-polarised): from 9 s (20 atoms, 25 k-points, light settings) to 63 s (20 atoms, 100 k-points) on 16 vCPUs (Intel Xeon), summing to 2.4 min.", "r²SCAN+U+rVV10 search for the lowest filling of the orbitals, 2 runs (10 atoms, 16 k-points, spin-polarised, light settings): 18 s to 2.1 min each on 4 vCPUs (Intel Xeon).", "r²SCAN+U+rVV10 relaxation (10 atoms, 50 k-points, spin-polarised, 5 steps): 13 s on 16 vCPUs (Intel Xeon).", "r²SCAN+U+rVV10 single point with band energies, 2 runs (10 atoms, 200 k-points, spin-polarised): 14 s (bands at 41 k-points) and 19 s (bands at 26 k-points) on 16 vCPUs (Intel Xeon).", "Together these used 67 vCPU-minutes."]}}